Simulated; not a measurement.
{"formula": "Zn2WO4", "space_group": "C2/c", "property": "surface energy and band edges", "of": {"face": "(1 1 0)", "termination": "Zn, with O at 1.00 Å beneath it as cut"}, "method": {"name": "r²SCAN+U (U = 3 eV on W) on a slab, with HSE06 for the band edges that are marked so", "program": "dft", "known_error": "In our tests on ten faces, ionisation energies were on average 0.4 eV off in HSE06 and 0.8 in r²SCAN, and up to 1.1 and 1.7 too low (MgO), and seven faces' affinities 0.3 and 0.4 eV off on average, and up to 0.9 and 1.2; the surface energy is untested. No slab in those tests had a U."}, "notes": ["The cut isn't flat, but goes round some atoms.", "With a U, the d or f electrons at a face may have several states, and no other was sought.", "The slab is bare and stoichiometric. A learned potential (PET-OMat) chose its cut and starting positions, from which r²SCAN+U relaxed it, with its middle held. A reconstruction may have been missed.", "The values leave out spin–orbit coupling.", "The remaining notes are on the crystal's structure and ground state.", "In our tests on oxides, the gap in r²SCAN with a U missed measured ones by 0.5 eV on average, and was about as often too wide as too narrow."], "caution": "Some of these results are doubtful; see the notes after them.", "values": {"surface_energy_J_per_m2": 0.65, "ionisation_energy_eV": 4.24, "electron_affinity_eV": 2.76, "ionisation_energy_hse06_eV": 4.31, "electron_affinity_hse06_eV": 2.43, "gap_at_face_eV": 1.48, "tensile_surface_stress_averaged_over_directions_N_per_m": -0.7, "outer_atoms_move_out_from_slab_middle_A": {"Zn": -0.46}}, "structure": {"cell": {"a": 7.931, "b": 10.896, "c": 4.792, "beta": 115.26}, "sites": [["Zn", "8f", 0.1431, 0.1197, 0.4663], ["W", "4e", 0, 0.6028, 0.25], ["O", "8f", 0.1516, 0.4501, 0.1587], ["O", "8f", 0.1515, 0.2948, 0.6766]], "relaxed_in": "r²SCAN+U (U = 3 eV on W)", "starting_structure": "a calculated one from the Open Quantum Materials Database", "slab": {"atoms": 42, "thickness_A": 18.0, "surface_cell": {"a": 4.79, "b": 6.74, "gamma": 75.5}}}, "ground_state": {"method": "r²SCAN+U", "program": "dft", "energy_above_hull_meV_per_atom": 133, "magnetic_order": "none"}, "notes_on_the_results": {"notes": ["Those differ slightly, which adds to the error of any difference between the runs, and can by itself fail a check.", "The cut breaks 12.8 Zn–O (1.99 to 2.22 Å) bonds per nm², besides 6.4 Zn–O (2.69 Å) contacts, for the two new faces together.", "The remaining notes are on the crystal's structure and ground state.", "The lowest calculated mixture of competing phases rests on the fitted energy of W, with which that metal's compounds are usually off by 0.1 eV for each of its atoms, and seldom by over 0.3. Alloys and other metal-rich compounds of W are left out in r²SCAN+U, and one of them might lower the mixture."]}, "run_times": {"this_property": ["The learned potential PET-OMat, first guess at the structure, which DFT may not use (14 atoms): 9 s on 4 vCPUs (AMD EPYC).", "The learned potential PET-OMat, screening and relaxations of candidate slabs, 3 runs (at most 128 atoms): from 1.7 min (1 face) to 13 min (16 faces) on 16 vCPUs (AMD EPYC), summing to 17 min.", "r²SCAN+U relaxation in a fixed cell (28 atoms, 12 k-points, cell with vacuum, 7 steps): 18 s on 16 vCPUs (AMD EPYC).", "r²SCAN+U relaxation in a fixed cell (42 atoms, 12 k-points, cell with vacuum, 7 steps): 62 s on 4 vCPUs (Intel Xeon Platinum 8488C).", "r²SCAN+U relaxation in a fixed cell, 2 runs (cell with vacuum): 4 s (28 atoms, 12 k-points, 9 steps) and 5 s (70 atoms, 4 k-points, 7 steps) on one H100 GPU.", "r²SCAN+U single point (28 atoms, 15 k-points, cell with vacuum): 3 s on one H100 GPU.", "r²SCAN+U single point, 4 runs: from 5 s (14 atoms, 75 k-points) to 32 s (70 atoms, 9 k-points, cell with vacuum) on 16 vCPUs (AMD EPYC), summing to 71 s.", "r²SCAN+U single point, 3 runs: from 9 s (14 atoms, 75 k-points) to 48 s (28 atoms, 6 k-points, cell with vacuum) on 4 vCPUs, summing to 70 s.", "r²SCAN+U single point with band energies, 3 runs (cell with vacuum): from 33 s (42 atoms, 15 k-points, bands at 29 k-points) to 2.0 min (112 atoms, 9 k-points, bands at 14 k-points) on 16 vCPUs (AMD EPYC), summing to 3.2 min.", "HSE06 single point with band energies (14 atoms, 90 k-points, bands at 4 k-points): 34 s on 16 vCPUs (AMD EPYC).", "r²SCAN+U single point with band energies, 2 runs (14 atoms, bands at 1 k-point): 4 s (45 k-points) and 17 s (90 k-points) on 4 vCPUs (Intel Xeon 6975P-C).", "HSE06 single point (28 atoms, 6 k-points, cell with vacuum): 2.9 min on 16 vCPUs (AMD EPYC).", "r²SCAN+U relaxation in a fixed cell, 2 runs (cell with vacuum, 6 steps): 24 s (42 atoms, 12 k-points) and 85 s (112 atoms, 4 k-points) on 16 vCPUs (AMD EPYC).", "r²SCAN+U single point, 3 runs (cell with vacuum): from 13 s (42 atoms, 15 k-points) to 53 s (112 atoms, 9 k-points) on 16 vCPUs (AMD EPYC), summing to 86 s.", "r²SCAN+U single point (28 atoms, 6 k-points, cell with vacuum): 16 s on 4 vCPUs (AMD EPYC).", "HSE06 single point, 2 runs (cell with vacuum): 24 s (28 atoms, 6 k-points) and 2.4 min (70 atoms, 4 k-points) on 16 vCPUs (AMD EPYC).", "Together these used 8.6 vCPU-hours and 11 s of an H100.", "These runs were for 3 cuts of its faces together."]}}